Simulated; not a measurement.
{"formula": "Sr2Pd6GaGe", "space_group": "C2/m", "property": "optical response and colour of a metal", "method": {"name": "r²SCAN", "program": "dft", "known_error": "In our tests on 21 metals, its reflectance near 633 nm missed the measured one by 4 percentage points in the median, but by 19 to 28 in copper, TiN and AuAl₂, and in an earlier test by 38 in VN."}, "notes": ["The spectrum is that of independent particles, without local fields or spin–orbit coupling. The free electrons' damping isn't calculated, but taken as 0.1 eV. The transitions between bands are smeared by 0.1 eV, and their lifetimes, which would smooth peaks and dips, are left out.", "A reflectance is a flat surface's at normal incidence, and the colour is that of its mirror reflection in daylight. They and ε are means over polarisations. The film is free-standing and has that mean ε, and the sunlight is AM1.5G. The sphere is far smaller than the wavelength, and a value for a range is a mean over photon energy.", "The lowest plasmon is taken as the first energy at which ε₁ rises through zero with an ε₂ under 2, or under 5 if that zero is sharp. The strongest peak of energy loss can lie far higher. Over 8 eV ε₁ often grazes zero, so the plasmon can be many eV wide, and another zero could have counted. Its energy hasn't been tested against measurement."], "values": {"unscreened_plasma_energy_of_free_electrons_eV": 3.47, "least_unscreened_plasma_energy_over_polarisations_eV": 3.17, "polarisation_of_plasmon_and_onset": "in the direction in which the crystal conducts best", "lowest_plasmon_eV": 9.63, "interband_onset_eV": null, "reflectance_percent": {"450 nm": 54, "550 nm": 50, "633 nm": 49, "650 nm": 49}, "permittivity_at_633_nm": {"ε1": 1.9, "ε2": 17}, "interband_ε2": {"0.5 eV": 49, "0.75 eV": 32, "1 eV": 22, "1.25 eV": 17, "1.5 eV": 15, "2 eV": 17, "3 eV": 11, "5 eV": 4.0}, "colour_CIELAB": {"L*": 76, "a*": 0, "b*": -4, "C*": 4}, "sunlight_absorbed_by_an_opaque_piece_percent": 45, "daylight_through_a_10_nm_film_percent": 27, "width_of_hyperbolic_range_eV": 0.0, "absorption_of_a_small_sphere_in_water_um2_per_um3": {"400 to 700 nm": 17, "700 to 1350 nm": 7.7}, "mean_interband_ε2_from_800_to_2500_nm": 24}, "structure": {"cell": {"a": 12.088, "b": 5.624, "c": 8.194, "beta": 131.75}, "sites": [["Sr", "4i", 0.2534, 0, 0.7942], ["Pd", "4i", 0.2491, 0, 0.3814], ["Pd", "8j", 0.0158, 0.2468, 0.271], ["Ga", "2a", 0, 0, 0], ["Ge", "2d", 0, 0.5, 0.5]], "relaxed_in": "r²SCAN", "starting_structure": "a calculated one from the Alexandria database"}, "ground_state": {"method": "r²SCAN", "program": "dft", "energy_above_hull_meV_per_atom": 64, "magnetic_order": "none"}, "notes_on_the_results": {"notes": ["The free electrons' plasma energy is 3.47 eV (3.9 at 19° from c, 3.3 along b and 3.2 at 61° from a). The plasmon is given for light polarised in the direction in which the crystal conducts best. That polarisation's ε₁ first rises through zero at 1.52 eV, but with an ε₂ of 14 that is too damped to count as a plasmon. The lowest zero that is sharp, or has little loss, is the plasmon at 9.63 eV.", "For light polarised in the direction in which the crystal conducts best, the ε₂ of the transitions between bands is already over 1 at 0.3 eV, the lowest energy that is looked at, so no onset is given. A clear window, in which it stays under 1 just above the plasmon, is looked for only where the plasmon lies under 5 eV.", "At 633 nm, by axis, ε is −0.13 + 16i at 17° from c, 2.6 + 16i along b and 3.3 + 19i at 58° from a. Depending on the polarisation, the reflectance runs from 48 to 51%, a contrast of 3 points.", "The absorption of a small sphere of it in water has no strong, clear peak between 0.5 and 5 eV, but rises to 91 μm² per μm³ by 5 eV. The sphere's plasmon needs ε₁ near −3.5 and a small ε₂.", "From 5.47 eV to 7.71 eV, ε₁ is negative for one polarisation and positive for another, and that is the widest of several such stretches. But to count as hyperbolic it has to be larger in size than ε₂ in both, and no such range is 0.05 eV wide. Within that stretch it comes nearest at 6.80 eV, where ε is −0.61 + 3.1i along c and 0.95 + 2.8i along b."]}, "run_times": {"this_property": ["r²SCAN single point with independent-particle optics (10 atoms, 288 k-points, 144-point k-mesh for the optics, 179 bands, k·p interpolation between the k-points): 70 s on 16 vCPUs (Intel Xeon)."]}}